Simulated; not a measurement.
{"formula": "Cs3Tl3GeBr8", "space_group": "R-3m", "property": "band gap", "method": {"name": "HSE06, without phonons or spin–orbit coupling, but for the values that name the coupling", "program": "dft", "known_error": "In our tests on 150 semiconductors to which it gave 1 to 4 eV, HSE06 missed the measured gap by 0.3 eV on average, and was up to about 1 eV too narrow in ionic ones."}, "notes": ["The change that spin–orbit coupling makes to the gap is from HSE06 made self-consistent with it.", "In our tests on five halides of Tl or Pb, HSE06's gap with the coupling was 0.4 to 1.0 eV narrower than the measured one.", "Coordinates of k are in the reciprocal axes of the conventional cell."], "structure": {"cell": {"a": 9.935, "c": 22.115}, "sites": [["Cs", "9d", 0.5, 0, 0.5], ["Tl", "9e", 0.5, 0, 0], ["Ge", "3b", 0, 0, 0.5], ["Br", "6c", 0, 0, 0.2588], ["Br", "18h", 0.1353, 0.8647, 0.5744]], "relaxed_in": "r²SCAN+rVV10", "starting_structure": "a calculated one from the Alexandria database"}, "values": {"band_gap_eV": 3.77, "gap_type": "indirect", "valence_top_at": "zone-boundary point k = (0, 0.5, 1)", "conduction_bottom_at": "zone-boundary point k = (0.5, 0, 0.5)", "least_direct_gap_eV": 3.8, "least_direct_gap_at": "zone-boundary point k = (0.5, 0, 0.5)", "band_gap_with_spin_orbit_eV": 3.62, "gap_type_with_spin_orbit": "indirect, but nearly direct", "least_direct_gap_with_spin_orbit_eV": 3.65}, "ground_state": {"method": "r²SCAN+rVV10", "program": "dft", "energy_above_hull_meV_per_atom": 78, "band_gap_eV": 3.2, "band_gap_with_spin_orbit_eV": 3.06, "magnetic_order": "none"}, "run_times": {"this_property": ["HSE06 single point (15 atoms, 2×2×2 k-mesh): 14 s on 16 vCPUs (Intel Xeon).", "HSE06 single point with band energies (15 atoms, 9 k-points, bands at 3 k-points): 34 s on 16 vCPUs (Intel Xeon).", "HSE06+SOC single point with band energies (15 atoms, 9 k-points, bands at 3 k-points): 2.4 min on 32 vCPUs (Intel Xeon).", "Together these used 89 vCPU-minutes."]}}